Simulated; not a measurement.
{"formula": "CaAuBi", "space_group": "F-43m", "property": "dilute substitutional solute", "of": {"solute": "Mo"}, "method": {"name": "r²SCAN+rVV10 supercell, relaxed in a fixed cell and corrected for its strain", "program": "dft", "known_error": "In pure non-magnetic metals, plain r²SCAN missed 22 measured heats of solution by 0.13 eV on average and up to 0.5, 32 changes of volume by 0.6 Å³ and up to 3.8, with transition metals' the worst, and 18 bindings with a vacancy by 0.07 eV and up to 0.2, and all three heats at saturation were 0.3 to 0.7 eV too high; no compound was checked."}, "notes": ["One atom of Mo took the place of one of Ca or Au or Bi in a supercell of 48 atoms that repeats every 11.9 Å, and the atoms were relaxed in the fixed cell. Each of three unlike sites was calculated.", "The values leave out spin–orbit coupling."], "caution": "Some of these results are doubtful; see the notes after them.", "values": {"replaces": "Ca", "heat_of_solution_from_its_element_eV": 2.74, "chemical_potential_of_the_replaced_atom_for_that_heat_from_its_element_eV": -2.34, "heat_of_solution_at_saturation_eV": 2.74, "change_of_volume_Å3_per_solute_atom": -6.1, "solute_moment_μB": 3.0}, "structure": {"cell": {"a": 6.866}, "sites": [["Ca", "4a", 0, 0, 0], ["Au", "4c", 0.25, 0.25, 0.25], ["Bi", "4b", 0.5, 0.5, 0.5]], "relaxed_in": "r²SCAN+rVV10", "starting_structure": "a measured one from the Crystallography Open Database"}, "ground_state": {"method": "r²SCAN+rVV10", "program": "dft", "energy_above_hull_meV_per_atom": 0, "magnetic_order": "none"}, "notes_on_the_results": {"notes": ["Its heat of solution on Ca is 2.74 eV, counted from bcc Mo (space group Im-3m). That is for the growth of the host that favours the solute most, with a chemical potential, counted from the element at 0 K, of −2.34 eV for Ca, in equilibrium with elemental Bi and solid CaAu₄Bi from the Materials Project. The heat would be 2.87 eV on Au and 3.51 eV on Bi, in the growth that favours each. So those differences needn't be site preferences. The Mo prefers the site of Ca to that of Au by 0.59 eV where the host is grown poorest in Ca, the site of Au to that of Ca by 0.39 eV where it is poorest in Au, and the site of Au to that of Bi by 0.48 eV where it is poorest in Bi. None of the compounds of Mo that were calculated would form first in that growth, so the heat at saturation is the same. The higher the heat at saturation, the less dissolves.", "With the Mo on Ca, relaxing moves the nearest atoms: 4 Au by between 0.60 Å inwards and 0.01 Å outwards; 6 Bi by under 0.01 Å. The Mo ends 0.62 Å off the site, and as nearest neighbours has 4 Au at 2.84 to 2.99 Å and 3 Bi at 3.12 Å. By the cell's stress and the host's bulk modulus, each atom of Mo would shrink the crystal by 6.1 Å³, or 23% of a mean atom's volume. The Mo has a moment of 2.98 μB. A real solute's may fluctuate or be screened, which this calculation can't show, and its size and heat depend on it. The cell has a net moment of 4.27 μB, along the solute's.", "On Au the Mo would change the volume by +6.3 Å³, has a moment of 2.65 μB, and has 4 Bi at 2.90 Å and 4 Ca at 3.09 Å. On Bi it would change the volume by −1.6 Å³, has a moment of 2.16 μB, and has 4 Au at 2.70 Å and 6 Ca at 3.46 Å.", "No site between the atoms was calculated. Each cell was relaxed again after the Mo had been pushed 0.3 Å off its place, so that no symmetry could hold it. That lowered the cell's energy by 0.05 eV for the lone Mo on Ca, and the results above are for that form. A lower form may still have been missed. Zero-point motion and the entropy of vibrations are left out.", "The remaining notes are on the crystal's structure and ground state.", "Learned potentials relaxed some other structures of this formula and put them higher, and DFT didn't calculate them, so one may still be lower."]}, "run_times": {"this_property": ["Choice of a supercell: 4 s on 16 vCPUs (AMD EPYC).", "r²SCAN+rVV10 single point, 3 runs (3 atoms, 2,000 k-points): 8 to 9 s each on 4 vCPUs (AMD EPYC), summing to 25 s.", "r²SCAN+rVV10 single point, 8 runs (48 atoms, spin-polarised): from 30 s (3×3×3 k-mesh) to 9.2 min (5×5×5 k-mesh) on 16 vCPUs (AMD EPYC), summing to 21 min.", "r²SCAN+rVV10 relaxation in a fixed cell, 13 runs (48 atoms, 3×3×3 k-mesh): from 25 s (3 steps) to 4.9 min (spin-polarised, 5 steps) on 16 vCPUs (AMD EPYC), summing to 22 min.", "Together these used 11 vCPU-hours.", "Its runs, timed or not, include those on the perfect crystal, but not any shared ones behind its elements' energies and its competing phases."]}}